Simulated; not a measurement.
{"formula": "LaPd2Au", "space_group": "Pmma", "property": "orbital make-up of the electronic states", "method": {"name": "r²SCAN, with Löwdin's projections of the states", "program": "our DFT code", "known_error": "In our tests on 61 crystals, our DFT code and VASP agreed within 0.05 eV on a centre and 1 point on a share nine times in ten, but another choice of orbitals often changes a share by 10 to 60% of itself, and typically moves a centre by 0.1 eV, or by 0.3 for an early metal's d and 0.7 for a metal's p."}, "notes": ["Our DFT code projects the states on free atoms' orbitals, made orthogonal by Löwdin's method, and our own script averages over energy, so counts and shares are approximate.", "A shell's centre is the mean energy of the middle 80% of its filled states, over all its element's atoms, and its marks are the means around their 10% and 90% points. Its count includes its share of the bonds, so a formally empty shell has one too.", "Energies are from the Fermi level, and states are counted down to −12 eV, or −17 for La 5d. A shell may have gaps between its marks, so its centre is a mean and needn't be a level. Weight in a distant band can pull a mark far out, and the centre too.", "Densities of states are of both spins, and are converged to about 5%, except beside narrow peaks and in dips. Those at the Fermi level are averaged over about 0.1 eV, so beside a steep edge they take in its tail.", "The rest of the states lies in shells that aren't named, such as most elements' outer s, or in no orbital, as between the atoms. Most metals' empty p shells aren't projected on, so their neighbours' counts and shares take in part of that weight.", "The d shell of La is wide enough to take in part of the neighbours' states, so its weight in the filled states and at the Fermi level can be too high.", "The f shell of La is empty in the free atom, so its count is mixed in from other states, and its weight in the filled states and at the Fermi level depends much on the projection.", "These states are calculated without spin–orbit coupling, which would split Au 5d."], "values": {"filled_shells": {"La 5d": {"electrons_per_atom": 2.0, "centre_eV": -2.95, "lower_mark_eV": -5.4, "upper_mark_eV": -0.5}, "La 4f": {"electrons_per_atom": 0.2, "centre_eV": -2.58, "lower_mark_eV": -4.9, "upper_mark_eV": -0.6}, "Pd 4d": {"electrons_per_atom": 9.3, "centre_eV": -2.98, "lower_mark_eV": -4.9, "upper_mark_eV": -1.4}, "Au 5d": {"electrons_per_atom": 9.6, "centre_eV": -4.52, "lower_mark_eV": -5.3, "upper_mark_eV": -2.8}}, "states_at_the_fermi_level_per_eV_per_atom": 0.27, "mean_states_per_eV_per_atom_in_ranges_from_the_fermi_level": {"−1.5 to 0 eV": 0.59, "−0.3 to 0 eV": 0.22, "0 to 0.3 eV": 0.37, "0 to 1.5 eV": 0.56}, "shares_at_the_fermi_level_percent": {"La 5d": 35, "Pd 4d": 18, "La 4f": 4, "Au 5d": 3, "the rest": 39}, "states_at_the_fermi_level_per_eV_per_atom_of_its_element": {"La 5d": 0.38, "La 4f": 0.046, "Pd 4d": 0.098, "Au 5d": 0.037}}, "structure": {"cell": {"a": 5.408, "b": 4.368, "c": 6.974}, "sites": [["La", "2e", 0.25, 0, 0.2911], ["Pd", "2b", 0, 0.5, 0], ["Pd", "2e", 0.25, 0, 0.866], ["Au", "2f", 0.25, 0.5, 0.624]], "relaxed_in": "r²SCAN", "starting_structure": "a calculated one from the Alexandria database"}, "ground_state": {"method": "r²SCAN", "program": "our DFT code", "energy_above_hull_meV_per_atom": 22, "magnetic_order": "none"}, "notes_on_the_results": {"notes": ["Within 1.5 eV of the Fermi level the density of states, per eV and atom and averaged over about 0.1 eV, is highest (1.20) at the lower end of that range. Within 1.5 eV of the Fermi level it is lowest (0.21) at −0.15 eV."]}, "run_times": {"this_property": ["Our DFT code, r²SCAN single point with density of states (8 atoms, 280 k-points, 1,800-point k-mesh for the density of states): 25 s on 16 vCPUs (AMD EPYC)."]}}